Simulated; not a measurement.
{"material": "AlN with La on 16.7% of the cation sites, as a (0001) film at 0% biaxial strain", "wanted": "its permittivity, stiffness and piezoelectric constants", "series": ["AlN with 8 X on cation sites, in a cell of 48 formula units, as a film at 0% strain: the element X changes", "AlN with n La on cation sites, in a cell of 48 formula units, as a film at 0% strain: the number n changes", "Wurtzites with 8 La on cation sites, in a cell of 48 formula units, as a film at 0% strain: the host changes", "AlN with 8 La on cation sites, in a cell of 48 formula units, as a film: the strain changes"], "method": "Plane-wave PAW DFT in our DFT code, at 0 K, in a neutral periodic cell of 48 formula units, Al40La8N48, with a smooth cutoff centred at 570 eV (510 in HSE06). Structures were searched with the learned potential PET-MAD, and relaxed on the forces of r²SCAN+rVV10. The cations are in one fixed quasi-random arrangement. The film is a bulk cell with no surfaces, whose plane is held at this strain from the same composition's stress-free wurtzite phase (positive is tensile). Its height is free. Values in r²SCAN, PBEsol and LDA are each relaxed again in that functional, on its own lattice. Gaps are between the last filled and the first empty level on four k-points that include Γ, after a search for lower electronic states, and HSE06's are on the r²SCAN+rVV10 structures. Optical permittivities and Born charges are by perturbation theory, on k-points that our DFT code refines. The ions' harmonic response, the stiffness and the Berry phases are by finite differences on the k-point (¼, ¼, ¼).", "definitions": "Permittivities are relative and at fixed strain, stiffnesses are at fixed field, and piezoelectric constants are the proper ones. All are those of one domain, with no part from moving walls, hopping defects or a change of phase. Axis 3 is c, from a cation to the anion that it bonds along c, and the tensors are averaged about it. d33f = e33/C33 and e31f = e31 − e33·C13/C33 are a clamped film's, kt² = e33²/(e33² + ε₀·ε33·C33), and the sound speed is the longitudinal one at open circuit. Stiffnesses are the slopes of the stress in the strained state, and C13 is that of σ3. The effective polar frequency is that at which one vibration with all the Born charges' strength would give the ions' part of the permittivity. The shifts are means along axis 3, for a field or a strain along it, and linearity is tested only there. Coordinations are Hoppe's effective ones.", "known_errors": ["Mean errors of r²SCAN+rVV10 against measurements at room temperature, with marks that were set beforehand: undoped wurtzites' stiffness, 5% on 15 values (mark 10%); undoped wurtzites' piezoelectric constants, 17% on 6 values (mark 20%); undoped wurtzites' static permittivity, 8% on 5 values (mark 15%); AlScN's stiffness, 5% on 14 values (mark 10%) and 8% on 6 changes with doping (mark 50%); AlScN's piezoelectric constants e, 10% on 11 values (mark 20%) and 22% on 2 changes with doping (mark 50%); AlScN's piezoelectric constants d, 13% on 7 values (mark 30%); d33 in wurtzite alloys other than AlScN, 57% on 4 values (mark 30%), which misses; their gain in d33, 37% on 6 changes with doping (mark 50%); AlN alloys' coupling, 36% on 7 values (mark 30%) and 65% on 2 changes with doping (mark 50%), which misses; AlN alloys' sound speed, 6% on 5 values (mark 7%) and 20% on 3 changes with doping (mark 50%); AlN alloys' static permittivity, 19% on 8 values (mark 20%); wurtzites' optical permittivity, 12% on 11 values (mark 10%) and 37% on 5 changes with doping (mark 50%), which misses.", "For AlN and its alloys alone, the sizes were off by these amounts: static permittivity −35 to +15% (9 values); constants e −13 to +24% (14 values); constants d −22 to +28% (9 values); coupling −4 to +94% (7 values); stiffness −16 to +14% (19 values); optical permittivity −6 to −3% (3 values).", "Most alloys' measured values are films' or resonators', and laboratories differ by up to about half, so that error may not all be the method's. Strained films, GaN's piezoelectric constants and hosts other than AlN, GaN and ZnO weren't checked against measurements.", "Against denser k-meshes, in three alloys, the semilocal permittivities, stiffnesses and e33 moved by 0.2% at most, and the shears' e by under 2%.", "In 8 polar cells VASP, along our DFT code's patterns of shifts, differed on average by 12.6% in the ions' part of ε33, 1.2% in e33 and 0.3% in C33.", "In 12 nitride alloys, the standard deviation between two or three quasi-random arrangements was 0 to 8% in e33, 1 to 12% in d33f and 0 to 5% in ε33."], "phases": {"wurtzite": {"static_permittivity_33": {"r²SCAN+rVV10": 13.1, "r²SCAN": 13.2, "PBEsol": 14.01, "LDA": 13.69}, "static_permittivity_11": {"r²SCAN+rVV10": 11.21, "r²SCAN": 11.23, "PBEsol": 11.9, "LDA": 11.71}, "optical_permittivity_33": {"r²SCAN+rVV10": 5.25, "r²SCAN": 5.22, "PBEsol": 5.77, "LDA": 5.69}, "optical_permittivity_11": {"r²SCAN+rVV10": 5.13, "r²SCAN": 5.1, "PBEsol": 5.64, "LDA": 5.57}, "e33_C_per_m2": {"r²SCAN+rVV10": 1.17, "r²SCAN": 1.11, "PBEsol": 1.32, "LDA": 1.38}, "e31_C_per_m2": {"r²SCAN+rVV10": -0.59, "r²SCAN": -0.57, "PBEsol": -0.64, "LDA": -0.66}, "e15_C_per_m2": {"r²SCAN+rVV10": -0.57, "r²SCAN": -0.54, "PBEsol": -0.59, "LDA": -0.63}, "d33f_pm_per_V": {"r²SCAN+rVV10": 3.78, "r²SCAN": 3.62, "PBEsol": 4.65, "LDA": 4.61}, "e31f_C_per_m2": {"r²SCAN+rVV10": -0.98, "r²SCAN": -0.94, "PBEsol": -1.12, "LDA": -1.17}, "thickness_coupling_kt2_percent": {"r²SCAN+rVV10": 3.7, "r²SCAN": 3.3, "PBEsol": 4.7, "LDA": 5.0}, "C33_GPa": {"r²SCAN+rVV10": 310, "r²SCAN": 307, "PBEsol": 284, "LDA": 299}, "C11_GPa": {"r²SCAN+rVV10": 287, "r²SCAN": 287, "PBEsol": 268, "LDA": 280}, "C12_GPa": {"r²SCAN+rVV10": 133, "r²SCAN": 130, "PBEsol": 129, "LDA": 137}, "C13_GPa": {"r²SCAN+rVV10": 105, "r²SCAN": 103, "PBEsol": 104, "LDA": 110}, "C44_GPa": {"r²SCAN+rVV10": 80, "r²SCAN": 81, "PBEsol": 73, "LDA": 75}, "sound_speed_along_c_km_per_s": {"r²SCAN+rVV10": 8.76, "r²SCAN": 8.74, "PBEsol": 8.45, "LDA": 8.58}, "gap_eV": {"r²SCAN+rVV10": 2.82, "r²SCAN": 2.84, "PBEsol": 2.26, "LDA": 2.36, "HSE06": 3.62}, "lattice_constants_A": {"r²SCAN+rVV10": [3.245, 5.192], "r²SCAN": [3.251, 5.2], "PBEsol": [3.251, 5.186], "LDA": [3.224, 5.147]}, "what_explains_them_in_r²SCAN+rVV10": {"c_over_a": 1.6, "mean_u": 0.3824, "least_and_most_buckling_of_a_column_A": [0.11, 0.79], "volume_per_cation_site_A3": 23.68, "density_g_per_cm3": 4.183, "by_element": {"Al": {"coordination": 3.9, "bond_A": 1.915, "bader_charge_e": 2.48, "born_charge_11_33_e": [2.6, 2.72], "shift_against_N_pm_per_MV_per_cm": 0.3, "shift_against_N_pm_per_percent_of_strain": 0.68}, "La": {"coordination": 4.1, "bond_A": 2.339, "bader_charge_e": 1.81, "born_charge_11_33_e": [3.82, 3.98], "shift_against_N_pm_per_MV_per_cm": 0.5, "shift_against_N_pm_per_percent_of_strain": 1.93}, "N": {"coordination": 3.5, "bond_A": 1.924, "bader_charge_e": -2.37, "born_charge_11_33_e": [-2.8, -2.93]}}, "mean_stress_in_the_plane_GPa": 0.0, "effective_polar_frequency_11_33_per_cm": [522, 479], "ions'_part_of_the_permittivity_33": {"linear": 7.86, "between fields of ±1 MV/cm": 7.85}, "with_the_ions_clamped": {"e33_C_per_m2": -0.64, "C33_GPa": 400}, "ions'_part_of_e33_C_per_m2": {"linear": 1.81, "between strains of ±0.5%": 1.82}}}}, "changes": {"from": "AlN with La on 16.7% of the cation sites, stress-free", "the wurtzite phase's static permittivity along c": {"r²SCAN+rVV10": -0.01, "r²SCAN": 0.0, "PBEsol": 0.0, "LDA": 0.0, "methods_agree_on_the_sign": "too close to tell"}, "the wurtzite phase's e33, in C/m²": {"r²SCAN+rVV10": 0.0, "r²SCAN": 0.0, "PBEsol": 0.0, "LDA": 0.0, "methods_agree_on_the_sign": "too close to tell"}, "the wurtzite phase's d33 with its plane clamped, in pm/V": {"r²SCAN+rVV10": 0.0, "r²SCAN": 0.0, "PBEsol": 0.0, "LDA": 0.01, "methods_agree_on_the_sign": "too close to tell"}, "the wurtzite phase's thickness coupling kt², in %": {"r²SCAN+rVV10": 0.0, "r²SCAN": 0.0, "PBEsol": 0.0, "LDA": 0.0, "methods_agree_on_the_sign": "too close to tell"}, "the wurtzite phase's C33, in GPa": {"r²SCAN+rVV10": 0, "r²SCAN": 0, "PBEsol": 0, "LDA": 0, "methods_agree_on_the_sign": "too close to tell"}}, "r²SCAN+rVV10_structure_of_the_wurtzite_phase": {"cell_A": [[9.736, 0.0, 0.0], [0.0, 11.242, 0.0], [0.0, 0.0, 10.383]], "fractional_positions": {"Al": "0.0041 0.9993 0.9968; 0.1595 0.2465 0.9950; 0.9940 0.1591 0.2409; 0.1610 0.4055 0.2401; 0.9895 0.0003 0.4984; 0.1495 0.2532 0.4908; 0.9950 0.1656 0.7470; 0.1589 0.4061 0.7536; 0.0119 0.5053 0.9924; 0.1587 0.7544 0.0068; 0.0073 0.6777 0.2455; 0.1552 0.9274 0.2439; 0.9933 0.5004 0.5111; 0.1459 0.7633 0.5033; 0.9924 0.6699 0.7503; 0.1492 0.9227 0.7573; 0.3266 0.9978 0.9970; 0.4983 0.2519 0.0075; 0.3265 0.1777 0.2406; 0.5104 0.3956 0.2422; 0.5075 0.2436 0.4868; 0.3251 0.1546 0.7533; 0.3285 0.4874 0.0181; 0.4963 0.7531 0.9971; 0.5047 0.9300 0.2564; 0.5135 0.7581 0.5209; 0.5011 0.9203 0.7537; 0.8306 0.2536 0.9858; 0.6727 0.1574 0.2580; 0.6775 0.9948 0.4979; 0.8324 0.2483 0.5111; 0.6659 0.1587 0.7371; 0.8429 0.4206 0.7508; 0.6662 0.5015 0.9997; 0.8503 0.7510 0.9921; 0.8468 0.9196 0.2583; 0.6797 0.5002 0.5191; 0.8350 0.7477 0.5133; 0.6788 0.6746 0.7550; 0.8427 0.9142 0.7436", "La": "0.3295 0.0071 0.4952; 0.5096 0.3909 0.7548; 0.3312 0.6723 0.2461; 0.3300 0.4913 0.4748; 0.3201 0.6767 0.7521; 0.6727 0.0032 0.0012; 0.8494 0.4095 0.2548; 0.6717 0.6805 0.2526", "N": "0.9970 0.0040 0.1823; 0.1516 0.2449 0.1793; 0.9900 0.1631 0.4338; 0.1174 0.4049 0.4193; 0.9961 0.0077 0.6840; 0.1602 0.2427 0.6851; 0.9964 0.1640 0.9323; 0.1664 0.4094 0.9398; 0.0387 0.5239 0.1721; 0.1474 0.7737 0.1835; 0.9940 0.6621 0.4371; 0.1312 0.9130 0.4233; 0.0066 0.5027 0.6971; 0.1236 0.7730 0.6821; 0.0084 0.6656 0.9326; 0.1640 0.9169 0.9438; 0.3298 0.0087 0.1995; 0.5082 0.2316 0.1891; 0.3260 0.2116 0.4191; 0.5446 0.4020 0.4340; 0.3218 0.9901 0.7181; 0.4896 0.1993 0.6622; 0.3318 0.1682 0.9422; 0.4950 0.4172 0.9723; 0.3361 0.4581 0.2028; 0.4997 0.7907 0.1679; 0.3300 0.7077 0.4881; 0.5287 0.9054 0.4364; 0.3115 0.4795 0.6912; 0.5296 0.7652 0.6988; 0.3281 0.6578 0.9897; 0.4736 0.9067 0.9303; 0.6770 0.9963 0.2248; 0.8267 0.2184 0.1678; 0.6754 0.1616 0.4431; 0.8350 0.4139 0.4810; 0.6746 0.9957 0.6952; 0.8309 0.2500 0.6946; 0.6564 0.2010 0.9147; 0.8409 0.4217 0.9448; 0.6506 0.4894 0.1768; 0.8639 0.7688 0.1743; 0.6686 0.6625 0.4768; 0.8360 0.9086 0.4462; 0.6918 0.5144 0.7019; 0.8366 0.7519 0.6947; 0.6712 0.6713 0.9477; 0.8646 0.9053 0.9231"}}, "run_times": ["one phase's search with PET-MAD, and its r²SCAN+rVV10 relaxations in our DFT code (96 atoms): 182 s on 4 vCPUs (AMD EPYC).", "one phase's search with PET-MAD, and its r²SCAN+rVV10 relaxations in our DFT code (96 atoms): 133 s on 8 vCPUs (AMD EPYC).", "one phase's r²SCAN+rVV10 relaxations in our DFT code as a clamped film, with starts and steps from PET-MAD (96 atoms): 114 s on 8 vCPUs (AMD EPYC).", "r²SCAN+rVV10 relaxations and responses to fields and strains, for 1 phase, in our DFT code (96 atoms): 768 s on 16 vCPUs (AMD EPYC).", "the phases relaxed again in r²SCAN, in our DFT code, with steps from PET-MAD (96 atoms): 65 s on 8 vCPUs (AMD EPYC).", "r²SCAN relaxations and responses to fields and strains, for 1 phase, in our DFT code (96 atoms): 1,521 s on 16 vCPUs (Intel Xeon).", "the phases relaxed again in PBEsol, in our DFT code, with steps from PET-MAD (96 atoms): 223 s on 8 vCPUs (Intel Xeon).", "PBEsol relaxations and responses to fields and strains, for 1 phase, in our DFT code (96 atoms): 360 s on 16 vCPUs (AMD EPYC).", "the phases relaxed again in LDA, in our DFT code, with steps from PET-MAD (96 atoms): 63 s on 8 vCPUs (AMD EPYC).", "LDA relaxations and responses to fields and strains, for 1 phase, in our DFT code (96 atoms): 329 s on 16 vCPUs (AMD EPYC).", "HSE06 single points in our DFT code, with a search for lower electronic states (96 atoms): 322 s on 16 vCPUs (Intel Xeon)."]}